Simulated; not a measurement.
{"formula": "ScInS2", "space_group": "R-3m", "property": "point defect", "of": {"defect": "Mg on Sc's site"}, "method": {"name": "r²SCAN supercell at one k-point, searched from several starting structures in PBEsol, corrected for its size, and set against HSE06's band edges", "program": "VASP 6.6.1, with our DFT code for the band edges and the permittivity, and pydefect 0.10.1 for the correction", "known_error": "Twenty-four acceptors' levels were 0.26 eV from measured ones on average, and mostly too deep; formation energies were 0.5 eV off for Schottky and Frenkel pairs, nearly all in halides, and a like calculation of neutral oxygen vacancies was 0.8 eV off."}, "notes": ["Charges from +1 to −1 were calculated, in a supercell of 48 atoms whose images lie 10.8 Å apart. There, at one mean-value k-point, away from Γ, VASP relaxed nine defect structures with PBEsol, and then, with r²SCAN, the best at each charge that the defect held. A relaxation stops, often at its first step in the second functional, once it is predicted to gain under 4 meV more in the first or 8 meV in the second, and that gain is counted. One that runs out of steps may have up to 50 meV left. The size correction (after Kumagai and Oba) uses a static permittivity of 44 to 119 by axis.", "Only the nearest neighbours are listed, so longer bonds may be left out."], "caution": "Some of these results are doubtful; see the notes after them.", "structure": {"cell": {"a": 3.753, "c": 22.289}, "sites": [["Sc", "3a", 0, 0, 0], ["In", "3b", 0, 0, 0.5], ["S", "6c", 0, 0, 0.2691]], "relaxed_in": "r²SCAN", "starting_structure": "a calculated one from the Alexandria database"}, "values": {"host_band_gap_eV": 0.83, "stable_charges": [0, -1], "transition_levels": [{"charges": "0/-1", "above_valence_band_eV": 0.0, "below_conduction_band_eV": 0.83, "kind": "shallow acceptor"}], "formation_energy_with_fermi_level_at_valence_band_top_eV": {"0": 0.68, "-1": 0.68}, "formation_energy_with_fermi_level_in_mid_gap_eV": 0.26, "growth_for_these_energies": {"favours_the_defect": "most", "chemical_potentials_from_elements_at_0_K_eV": {"Mg": -2.04, "Sc": -3.37}, "in_equilibrium_with": ["the phases into which the crystal would decompose, in its place", "elemental In", "solid Sc₂S₃ from the Materials Project", "solid InS (structure by analogy)", "solid MgSc₂S₄ from the Materials Project"]}}, "ground_state": {"method": "r²SCAN", "program": "our DFT code", "energy_above_hull_meV_per_atom": 49, "magnetic_order": "none"}, "notes_on_the_results": {"notes": ["Aligned by the mean electrostatic potential, HSE06's valence-band top lies 0.18 eV below r²SCAN's, and its conduction-band bottom 0.04 eV above r²SCAN's, whose gap is 0.62 eV with the supercell's settings. Unless it is said below, a deep level stays put while those edges move, so its depth changes by that edge's shift.", "The level (0/−1) is shallow: no deeper state of its hole was found by a search that began in PBEsol, and a hydrogen-like model with a calculated band mass of 0.31 free-electron masses binds it by under 0.01 eV.", "At a charge of −1, it has 6 S at 2.61 Å, where Sc had 6 S at 2.60 Å.", "These energies put the crystal 49 meV per atom above its competing phases of other formulas, so it is taken as level with them, which narrows the chemical potentials' range or fixes them.", "With the Fermi level at the valence-band top, the formation energy is 2.62 eV at a charge of +1. By these runs that charge is never stable, and in a larger cell the defect may not keep it.", "With the Fermi level less than 0.16 eV below the conduction-band bottom its energy is below zero, so it would form until it had pushed the Fermi level back.", "The remaining notes are on the crystal's structure and ground state.", "Another structure of this formula, one built by analogy with a form of TlScS₂, in space group P6_3/mmc, lies 7 meV per atom below the crystal.", "At its size, the gap in r²SCAN is typically 20 to 40% too narrow, by our tests, and can be under half the real one."]}, "run_times": {"this_property": ["Our DFT code, r²SCAN single point, 2 runs (4 atoms): 4 s (100 k-points) and 4 s (400 k-points) on 4 vCPUs (Intel Xeon).", "Our DFT code, HSE06 single point with band energies (4 atoms, 196 k-points, bands at 2 k-points): 23 s on 16 vCPUs (Intel Xeon).", "Our DFT code, r²SCAN single point with band energies (4 atoms, 256 k-points, bands at 4 k-points): 4 s on 4 vCPUs (Intel Xeon).", "Our DFT code, r²SCAN DFPT Γ-point phonons, permittivity and Born charges with their ground state (4 atoms, 196 k-points, further k-points of its own for the field's response): 45 s on 4 vCPUs (Intel Xeon).", "Our DFT code, r²SCAN DFPT Γ-point phonons with their ground state (4 atoms, 722 k-points): 26 s on 16 vCPUs (Intel Xeon).", "pydefect, finite-size charge corrections, 8 runs: 2 to 3 s each on 4 vCPUs, summing to 21 s.", "Its runs, timed or not, include those on the perfect crystal, and any on an element, but not those behind its hull of competing phases."]}}